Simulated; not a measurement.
{"formula": "La2Hf2O7", "space_group": "P2_1", "property": "spontaneous polarisation and its reversal", "method": {"name": "r²SCAN, by the Berry phase along a path from a relaxed non-polar structure, at 0 K", "program": "The DFT code, with our own scripts for that structure, the path, the branch and the barrier", "known_error": "In our tests on 22 ferroelectric phases, the polarisation at 0 K was typically 28% from the one measured at finite temperature and usually too high, by half or more in all five with barriers under 5 meV per atom. At worst it was 6.6 times the measured one in SrBi₂Ta₂O₉ and 3.5 times in Sn₂P₂S₆, or 1.9 and 2.3 times other published values, which we took up only after seeing those misses. No measurement tests the barrier or the field."}, "notes": ["The polarisation is the change from the reference, a non-polar structure halfway to the reversed crystal, on the one branch that the Berry phase follows over 7 points of a path from there to the crystal, which are interpolated and not relaxed. It is the charge that this route carries, and one that moves other atoms, or turns whole molecules, can give another size or the opposite sign.", "The reference was relaxed with its symmetry held, and is given with its own axes, origin and order of sites.", "The ideal field comes from the path's steepest slope of the energy against the polarisation, with the whole crystal turning over at once. Real crystals switch at far lower fields, by moving the walls between domains, if they don't break down first.", "Of six far references that were found, DFT was given only the two that a learned potential, PET-OMat, chose after relaxing each itself. No value here is the potential's.", "References were sought only in the crystal's primitive cell. An antipolar order that needs a larger cell wasn't tried, and could lie far lower, even below the crystal.", "The values leave out spin–orbit coupling.", "The remaining notes are on the crystal's structure and ground state.", "The gap in r²SCAN is typically 20 to 30% too narrow, by our tests."], "caution": "Some of these results are doubtful; see the notes after them.", "values": {"spontaneous_polarisation_μC_per_cm2": 3.2, "switching_barrier_upper_bound_meV_per_atom": 6.1, "polar_well_depth_upper_bound_meV_per_atom": 3.4, "ideal_switching_field_upper_bound_MV_per_cm": 73.6, "its_components_along_the_axes_μC_per_cm2": {"b": 3.1}, "quanta_between_branches_μC_per_cm2": {"b": 14.6}, "shifts_along_the_polarisation_Å": {"La1": 0.16, "La2": -0.01, "La3": -0.06, "La4": 0.11, "Hf1": 0.0, "Hf2": -0.03, "Hf3": 0.08, "Hf4": -0.01, "O1": -0.51, "O2": 0.32, "O3": 0.17, "O4": -0.52, "O5": 0.19, "O6": 0.06, "O7": -0.05, "O8": -0.05, "O9": 0.02, "O10": 0.29, "O11": 0.22, "O12": -0.08, "O13": 0.01, "O14": -0.08}, "reference_band_gap_eV": 4.89, "reference_energy_above_the_crystal_meV_per_atom": 3.4, "reference_structure": {"space_group": "P2_1/c", "cell": {"a": 13.772, "b": 5.762, "c": 8.017, "beta": 98.17}, "sites": [["La", "4e", 0.0778, 0.2252, 0.3906], ["La", "4e", 0.393, 0.7489, 0.467], ["Hf", "4e", 0.1824, 0.7437, 0.1733], ["Hf", "4e", 0.3867, 0.2492, 0.7259], ["O", "4e", 0.0698, 0.5092, 0.1605], ["O", "4e", 0.0863, 0.0041, 0.1257], ["O", "4e", 0.1996, 0.6556, 0.9297], ["O", "4e", 0.2833, 0.0236, 0.7626], ["O", "4e", 0.3148, 0.5569, 0.6765], ["O", "4e", 0.4104, 0.1685, 0.4814], ["O", "4e", 0.4865, 0.5273, 0.2894]]}}, "structure": {"cell": {"a": 8.038, "b": 5.726, "c": 13.765, "beta": 98.4}, "sites": [["La", "2a", 0.1425, 0, 0.069], ["La", "2a", 0.2278, 0.4459, 0.4052], ["La", "2a", 0.2815, 0.9353, 0.6204], ["La", "2a", 0.3566, 0.441, 0.9014], ["Hf", "2a", 0.0294, 0.4462, 0.6141], ["Hf", "2a", 0.0769, 0.9481, 0.8173], ["Hf", "2a", 0.4163, 0.4544, 0.1792], ["Hf", "2a", 0.4729, 0.9464, 0.3836], ["O", "2a", 0.0165, 0.1322, 0.6816], ["O", "2a", 0.0485, 0.7262, 0.5167], ["O", "2a", 0.0852, 0.2183, 0.9137], ["O", "2a", 0.1184, 0.6634, 0.7219], ["O", "2a", 0.1283, 0.7259, 0.9295], ["O", "2a", 0.1753, 0.3622, 0.1986], ["O", "2a", 0.2245, 0.0196, 0.3953], ["O", "2a", 0.2712, 0.3574, 0.5849], ["O", "2a", 0.3255, 0.0446, 0.802], ["O", "2a", 0.3774, 0.7514, 0.1067], ["O", "2a", 0.4078, 0.2444, 0.0595], ["O", "2a", 0.4293, 0.6257, 0.3206], ["O", "2a", 0.461, 0.7261, 0.5182], ["O", "2a", 0.4924, 0.6596, 0.7255]], "relaxed_in": "r²SCAN", "starting_structure": "a calculated one from the Materials Project"}, "ground_state": {"method": "r²SCAN", "program": "dft", "energy_above_hull_meV_per_atom": 40, "magnetic_order": "none"}, "notes_on_the_results": {"notes": ["The shifts of the crystal's sites run from the reference to the crystal, and are measured from the mean of the O atoms. The largest shift in any direction is 0.78 Å, of O.", "The path has a hump, 49% of the way from the crystal to the reference. It may be far smaller or absent on a better path, and another route could be easier. Without the hump, the barrier would be the reference's own height.", "The path has a gap at every point that was calculated.", "Another reference, in space group Cmcm, lies 51.6 meV per atom above the crystal. Its unrelaxed path's barrier is 51.6 meV per atom. It gives the same polarisation.", "The search went on to far references, which take a large shear, or a shift of over 1.2 Å for some atom or 0.56 Å as a root mean square. Their paths' values are printed only for comparison, since a real crystal may well not switch by so long a route.", "A far one, in space group Cmce, lies 103 meV per atom above the crystal. Its unrelaxed path's barrier is 103 meV per atom, and it carries 3.2 μC/cm².", "A far one, in space group P2_12_12, lies 60.8 meV per atom above the crystal. Its unrelaxed path's barrier is 139 meV per atom, and it carries 3.2 μC/cm².", "The remaining notes are on the crystal's structure and ground state.", "The crystal lies 40 meV per atom above another structure of this formula, one from the Materials Project in space group Fd-3m."]}, "run_times": {"this_property": ["r²SCAN relaxation, 5 runs (44 atoms): from 33 s (18 k-points, 10 steps) to 69 s (16 k-points, 10 steps) on 16 vCPUs (AMD EPYC), summing to 4.0 min.", "r²SCAN single point, 5 runs: from 17 s (22 atoms, 189 k-points) to 36 s (44 atoms, 72 k-points) on 16 vCPUs (AMD EPYC), summing to 2.1 min.", "r²SCAN single point with band energies, 8 runs: from 14 s (44 atoms, 18 k-points, bands at 4 k-points) to 42 s (44 atoms, 18 k-points, bands at 57 k-points) on 16 vCPUs (AMD EPYC), summing to 3.8 min.", "r²SCAN single point with band energies (22 atoms, 40 k-points, bands at 22 k-points): 26 s on 4 vCPUs (AMD EPYC).", "r²SCAN single point with Berry-phase polarisation, 35 runs (44 atoms): from 2.0 min (30 k-points) to 5.9 min (80 k-points) on 16 vCPUs (AMD EPYC), summing to 2.1 h.", "The learned potential PET-OMat, screening of polarisation-switching paths (44 atoms, 6 paths): 71 s on 4 vCPUs (AMD EPYC).", "Together these used 36 vCPU-hours."]}}